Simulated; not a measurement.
{"formula": "Zr12PdZn3", "space_group": "P4/mmm", "property": "plasma frequency and Fermi velocity", "method": {"name": "r²SCAN", "program": "The DFT code and BoltzTraP2 26.3.1", "known_error": "In our tests on 28 metals, its plasma frequencies missed the measured ones by 13% in the median and were mostly too high, most of all in the magnets Fe and FeSn, at 1.7 and 2.6 times the measured."}, "notes": ["BoltzTraP2 interpolated the bands from 7688 irreducible k-points. The sums over the Fermi surface are at 300 K, without spin–orbit coupling. The plasma frequency is Drude's, unscreened. All electrons are taken to have one mean free path λ, which isn't calculated. Correlations that make electrons heavier are left out."], "values": {"plasma_frequency_eV": 2.81, "rms_fermi_velocity_1e5_m_per_s": 2.65, "resistivity_times_mean_free_path_1e-16_ohm_m2": 18.0, "lowest_plasma_frequency_eV": 2.31, "highest_plasma_frequency_eV": 3.03, "resistivity_times_mean_free_path_along_best_axis_1e-16_ohm_m2": 15.6, "resistivity_times_mean_free_path_along_worst_axis_1e-16_ohm_m2": 26.2}, "structure": {"cell": {"a": 4.324, "c": 17.497}, "sites": [["Zr", "1a", 0, 0, 0], ["Zr", "1b", 0, 0, 0.5], ["Zr", "2g", 0, 0, 0.2501], ["Zr", "4i", 0, 0.5, 0.1271], ["Zr", "4i", 0, 0.5, 0.3758], ["Pd", "1c", 0.5, 0.5, 0], ["Zn", "1d", 0.5, 0.5, 0.5], ["Zn", "2h", 0.5, 0.5, 0.2509]], "relaxed_in": "r²SCAN", "starting_structure": "a calculated one from the Alexandria database"}, "ground_state": {"method": "r²SCAN", "program": "dft", "energy_above_hull_meV_per_atom": 82, "magnetic_order": "none"}, "notes_on_the_results": {"notes": ["The plasma frequency is 3.03 eV in the ab plane and 2.31 along c, with a root mean square of 2.81. On their own k-mesh, these sums have 0.88 states per eV and atom at the Fermi level.", "The resistivity times λ is 15.6 × 10⁻¹⁶ Ω m² in the ab plane and 26.2 along c, with a harmonic mean of 18.0."]}, "run_times": {"this_property": ["r²SCAN single point with band energies, 21 runs (16 atoms, 243 k-points): from 10 s (bands at 40 k-points) to 1.8 min (bands at 971 k-points) on 16 vCPUs, summing to 21 min.", "BoltzTraP2, band interpolation and Boltzmann transport, 6 runs (16 atoms, 14 bands): from 3 s (40 irreducible k-points) to 62 s (2,912 irreducible k-points) on 4 vCPUs (Intel Xeon), summing to 88 s.", "BoltzTraP2, band interpolation and Boltzmann transport (16 atoms, 14 bands, 7,688 irreducible k-points): 5.9 min on 32 vCPUs (Intel Xeon).", "Together these used 8.7 vCPU-hours."]}}